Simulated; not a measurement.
{"formula": "La3YO6", "space_group": "Ia-3", "property": "point defect", "of": {"defect": "La on Y's site"}, "method": {"name": "r²SCAN supercell at one k-point, searched from several starting structures in PBEsol, corrected for its size, and set against HSE06's band edges", "program": "VASP 6.6.1, with our DFT code for the band edges and the permittivity, and pydefect 0.10.1 for the correction"}, "notes": ["O₂ is taken as no richer than at 1000 K and 1 bar, and all else is at 0 K.", "An electron that might trap itself beside it wasn't sought. Only the nearest neighbours are listed, so longer bonds may be left out. HSE06 often makes so wide a gap too narrow, by a few tenths of an eV or, in the widest, by over 2 eV, so levels may lie further from one edge or both than is given, and one just inside the true gap may be missed. The edges' error also passes into the formation energies of charged states, and of those with a shallow or localised carrier.", "The remaining notes are on the crystal's structure and ground state.", "The gap in r²SCAN is typically 20 to 30% too narrow, by our tests."], "caution": "Some of these results are doubtful; see the notes after them.", "structure": {"cell": {"a": 11.192}, "sites": [["La", "24d", 0.2815, 0, 0.25], ["Y", "8a", 0, 0, 0], ["O", "48e", 0.0954, 0.1343, 0.6266]], "relaxed_in": "r²SCAN", "starting_structure": "an ordered model of a disordered alloy, made by putting other elements into a structure from the Materials Project or the Crystallography Open Database and relaxing it with the learned potential PET-OMat"}, "values": {"host_band_gap_eV": 4.52, "stable_charges": [0], "transition_levels": [], "formation_energy_with_fermi_level_at_valence_band_top_eV": {"0": -0.21}, "formation_energy_with_fermi_level_in_mid_gap_eV": -0.21, "growth_for_these_energies": {"favours_the_defect": "most", "chemical_potentials_from_elements_at_0_K_eV": {"La": 0.0, "Y": -0.47}, "in_equilibrium_with": ["the phases into which the crystal would decompose, in its place", "solid La₂O₃ from the Materials Project", "solid Y₂O₃ from the Materials Project"]}}, "ground_state": {"method": "r²SCAN", "program": "our DFT code", "energy_above_hull_meV_per_atom": 23, "magnetic_order": "none"}, "notes_on_the_results": {"notes": ["Its formation energy is below zero at every Fermi level, so either the crystal takes up this defect in bulk, or a competing phase that would limit it isn't listed.", "Charges from +2 to −2 were calculated, in a supercell of 80 atoms whose images lie 11.2 Å apart. There, at one mean-value k-point, away from Γ, VASP relaxed 17 defect structures with PBEsol, and then, with r²SCAN, the best at each charge that the defect held. A relaxation stops, often at its first step in the second functional, once it is predicted to gain under 4 meV more in the first or 8 meV in the second, and that gain is counted. One that runs out of steps may have up to 50 meV left. The size correction (after Kumagai and Oba) uses a static permittivity of 16.4.", "Aligned by the mean electrostatic potential, HSE06's valence-band top lies 0.69 eV below r²SCAN's, and its conduction-band bottom 0.33 eV above r²SCAN's, whose gap is 3.50 eV with the supercell's settings. Unless it is said below, a deep level stays put while those edges move, so its depth changes by that edge's shift.", "With r²SCAN, VASP also ran the states that are stable or nearly so in a larger supercell, of 160 atoms whose images lie 15.8 Å apart, but not every run there finished and came to rest. So they all keep the first cell's energies.", "At a charge of 0, it has 6 O at 2.44 Å, where Y had 6 O at 2.33 Å. At a charge of +1 the defect has the localised hole. 49% of its orbital is on one O, with 24% in all on two more O and 8% on one La, up to 4.7 Å away. The first O's 4 bonds to La, of 2.41 to 2.47 Å, change by between −0.03 and +0.12 Å.", "At a charge of +2 it or the atoms near it can rearrange, but the best such structure that was found misses being stable by 0.15 eV where it comes nearest: it has 6 O at 2.31 to 2.46 Å, where Y had 6 O at 2.33 Å, and lies 0.4 Å off the site, and one O atom has moved 0.9 Å off its site, and two O have formed a bond of 1.54 Å.", "These energies put the crystal 23 meV per atom above its competing phases of other formulas, which is within the functional's error, so it is taken as level with them, which narrows the chemical potentials' range or fixes them.", "The following capture's numbers are only for information, and aren't settled, since the energy of one of its two charges isn't. At a charge of +1 the defect can capture an electron from the conduction-band bottom, which frees 4.34 eV. The atoms then move, by 2.2 amu^½ Å in mass-weighted distance, and give 0.61 eV to phonons, so the emission peaks at 3.72 eV. Of that relaxation, 0.26 eV is the correction for the cell's size, mostly for the ions' polarisation beyond it. The motion and its forces are only those within the cell. By the forces that set off that motion, the phonons' mean energy is 46 meV, and so the Huang–Rhys factor is 13. That makes the band 0.40 eV wide at half its height in the cold, and 0.47 eV at 300 K. The two states' parabolas cross 5.7 eV up, which is the classical barrier to capture without light. Any error in HSE06's gap passes into these energies.", "Where La has a partly filled d or f shell, its levels are less sure, since r²SCAN misplaces such a shell. Much of the conduction-band bottom lies on La, whose 4f levels r²SCAN misplaces, so the defect's levels are less sure than usual.", "A hole traps itself beside it by 0.19 eV, and in the perfect crystal by 0.32 eV, so the defect hardly binds it, and the energy and levels at a charge of +1 aren't counted.", "These numbers aren't settled, and are only for information. With the Fermi level at the valence-band top, the formation energy came out at −0.24 eV at a charge of +2 and −0.39 eV at +1. A localised carrier's energy is from an orbital of the distorted cell without it, and moves with its band edge from r²SCAN to HSE06. Counted from the valence-band top, the runs put the level (+1/0) at 0.19 eV.", "The remaining notes are on the crystal's structure and ground state.", "Another structure of this formula, one built by analogy in space group R-3, lies 20 meV per atom below the crystal."], "on_the_method": {"known_error": "This sort of defect wasn't checked systematically, but donors' levels deeper than 0.1 eV were 0.4 eV from measured ones on average, and anion vacancies' 0.6 eV; formation energies were 0.5 eV off for Schottky and Frenkel pairs, nearly all in halides, and a like calculation of neutral oxygen vacancies was 0.8 eV off."}}, "run_times": {"this_property": ["Our DFT code, r²SCAN single point (40 atoms, 3×3×3 k-mesh): 16 s on 4 vCPUs (AMD EPYC).", "Our DFT code, HSE06 single point with band energies (40 atoms, 2×2×2 k-mesh, bands at 1 k-point): 2.9 min on 16 vCPUs (AMD EPYC).", "Our DFT code, r²SCAN single point with band energies (40 atoms, 3×3×3 k-mesh, bands at 4 k-points): 8 s on 16 vCPUs (AMD EPYC).", "Our DFT code, r²SCAN DFPT Γ-point phonons, permittivity and Born charges with their ground state (40 atoms, 3×3×3 k-mesh, further k-points of its own for the field's response): 2.1 min on 16 vCPUs (AMD EPYC).", "pydefect, finite-size charge corrections, 21 runs: 2 to 9 s each on 4 vCPUs (AMD EPYC), summing to 83 s.", "Its runs, timed or not, include those on the perfect crystal, and any on an element, but not those behind its hull of competing phases."]}}